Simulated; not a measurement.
{"formula": "Sr4SnO6", "space_group": "R-3c", "property": "lattice thermal conductivity", "of": {"temperature_K": 600}, "method": {"name": "the phonons' Boltzmann equation with three-phonon, four-phonon and isotope scattering, and wave-like tunnelling between branches, on forces from r²SCAN", "program": "The DFT code, phono3py 4.13 and FourPhonon 1.3, with our own scripts for the force constants", "known_error": "In our test of r²SCAN near 300 K on 7 crystals with such strongly damped phonons, it was typically a factor of 1.4 from the measured value, and mostly too low."}, "notes": ["The crystal is taken as perfectly ordered, and any mixing of its elements on one kind of site, as in a solid solution, would usually lower the conductivity, and greatly if their masses differ widely.", "The conductivity is a mean over directions, for the perfect lattice as it is at 0 K, whether or not that survives to this temperature.", "The force constants were fitted to the forces in 64 randomly displaced supercells, with Born charges found by perturbation theory with r²SCAN.", "The strongest bonds set the cubic forces' share, which says little of a loosely held atom.", "The carriers' medians are weighted by the heat that each mode carries, and that of the free path needn't be the product of the other two. These medians follow whichever modes still carry the heat, so more scattering can raise them.", "Branches are counted from the lowest at each wavevector.", "The phonons' mesh has 375 wavevectors, and a listed mode's share of the heat is that of all its equivalent wavevectors together. The modes nearest Γ also stand for the longer waves that the mesh misses, so their shares, and those of the lowest frequencies, depend on the mesh.", "Tunnelling between branches is in the conductivity, and is left out of the shares of the heat and of the medians.", "The grains' walls are taken to scatter every phonon. The values by axis within one grain have the bulk crystal's tunnelling.", "An element's sites are numbered in the order in which the structure lists them.", "Wavevectors q are in the reciprocal axes of the conventional cell.", "The values leave out spin–orbit coupling.", "The remaining notes are on the crystal's structure and ground state.", "The gap in r²SCAN is typically 20 to 30% too narrow, by our tests."], "caution": "Some of these results are doubtful; see the notes after them.", "structure": {"cell": {"a": 9.895, "c": 12.044}, "sites": [["Sr", "6a", 0, 0, 0.25], ["Sr", "18e", 0.3597, 0, 0.25], ["Sn", "6b", 0, 0, 0], ["O", "36f", 0.0275, 0.1851, 0.3987]], "relaxed_in": "r²SCAN", "starting_structure": "a calculated one from the Alexandria database"}, "values": {"conductivity_W_per_m_K": 2.0, "conductivity_by_axis_W_per_m_K": {"a": 1.7, "b": 1.7, "c": 2.5}, "isotopically_pure_conductivity_W_per_m_K": 2.0, "conductivity_in_100_nm_grains_W_per_m_K": 1.8, "conductivity_by_axis_within_one_100_nm_grain_W_per_m_K": {"a": 1.5, "b": 1.5, "c": 2.2}, "frequency_below_which_heat_is_carried_in_100_nm_grains_cm-1": {"50%": 69, "90%": 248}, "percent_of_heat_by_the_lowest_three_branches_in_100_nm_grains": 56, "lattice_thermal_diffusivity_mm2_per_s": 0.78, "isochoric_heat_capacity_MJ_per_m3_K": 2.56, "heat_carriers": {"median_free_path_nm": 9.9, "median_speed_km_per_s": 2.8, "median_lifetime_ps": 2.9, "percent_of_heat_capacity_that_carries_half_the_heat": 0.81}, "frequency_below_which_heat_is_carried_cm-1": {"50%": 59, "90%": 235}, "percent_of_heat_by_frequency_cm-1": {"0 to 50": 38, "50 to 100": 34, "100 to 150": 11, "150 to 200": 6, "200 to 250": 3, "250 to 300": 2, "300 to 350": 1, "350 to 400": 2, "over 400": 4}, "percent_of_heat_by_branch": {"1": 19, "2": 23, "3": 21, "4": 6, "5": 3, "6": 0, "7 to 66": 28}, "modes_that_carry_the_most_heat": [{"branch": 3, "at": "q = (1/5, 0, 0)", "equivalent_wavevectors": 6, "frequency_cm-1": 40, "speed_km_per_s": 5.0, "lifetime_ps": 8.4, "percent_of_heat": 5.8}, {"branch": 3, "at": "q = (0, 0, 1/5)", "equivalent_wavevectors": 2, "frequency_cm-1": 36, "speed_km_per_s": 6.3, "lifetime_ps": 16, "percent_of_heat": 4.1}, {"branch": 1, "at": "q = (1/5, 0, 0)", "equivalent_wavevectors": 6, "frequency_cm-1": 22, "speed_km_per_s": 2.8, "lifetime_ps": 18, "percent_of_heat": 3.9}, {"branch": 3, "at": "q = (1/5, 0, 1/5)", "equivalent_wavevectors": 6, "frequency_cm-1": 53, "speed_km_per_s": 5.3, "lifetime_ps": 5.0, "percent_of_heat": 3.1}, {"branch": 2, "at": "q = (1/5, 0, 1/5)", "equivalent_wavevectors": 6, "frequency_cm-1": 32, "speed_km_per_s": 3.3, "lifetime_ps": 13, "percent_of_heat": 3.0}, {"branch": 3, "at": "q = (0, 1/5, 1/5)", "equivalent_wavevectors": 6, "frequency_cm-1": 51, "speed_km_per_s": 5.3, "lifetime_ps": 4.9, "percent_of_heat": 2.9}, {"branch": 2, "at": "q = (0, 1/5, 1/5)", "equivalent_wavevectors": 6, "frequency_cm-1": 32, "speed_km_per_s": 3.2, "lifetime_ps": 13, "percent_of_heat": 2.9}, {"branch": 2, "at": "q = (1/5, 0, 0)", "equivalent_wavevectors": 6, "frequency_cm-1": 24, "speed_km_per_s": 3.0, "lifetime_ps": 11, "percent_of_heat": 2.7}], "heat_capacity_weighted_anharmonic_linewidth_percent_of_frequency": 5.5, "cubic_forces_at_classical_thermal_displacements_percent_of_harmonic": 23, "four_phonon_percent_of_heat_carrying_phonons_scattering": 14, "tunnelling_percent_of_conductivity": 28}, "ground_state": {"method": "r²SCAN", "program": "dft", "energy_above_hull_meV_per_atom": 25, "magnetic_order": "none"}, "notes_on_the_results": {"notes": ["The conductivity would be 12% higher without four-phonon scattering, and unchanged in the relaxation-time approximation.", "Our own correction for the longest sound waves, which phono3py's mesh samples poorly, gives 10% of the conductivity.", "Tunnelling isn't calculated again for the mean values without four-phonon scattering, with one isotope of each element and in grains, but is held at 0.57 W/(m K).", "By the fitted force constants, the lowest optical mode at Γ is 73 cm⁻¹, moving the atoms mostly perpendicular to c, with 86% of its kinetic energy on Sr (61% on Sr1 and 25% on Sr2) and 14% on O; and the lowest mode of the waves that double the cell, at q = (1/2, 0, 1/2), is 57 cm⁻¹, moving the atoms mostly perpendicular to c, with 76% of its kinetic energy on Sr (45% on Sr2 and 31% on Sr1), 13% on O and 11% on Sn.", "At 600 K its phonons are strongly damped. Heat then also shifts their frequencies, which is left out, and can change the value by a third or more.", "A separate calculation of its harmonic spectrum, by frozen waves, found no imaginary mode at its own wavevectors."]}, "run_times": {"this_property": ["Drawing of randomly displaced supercells: 2 s on 4 vCPUs (Intel Xeon).", "r²SCAN single point, 68 runs: from 8 s (66 atoms, 4 k-points) to 1.9 min (110 atoms, 2×2×2 k-mesh) on 16 vCPUs, summing to 21 min.", "r²SCAN DFPT permittivity and Born charges with their ground state (22 atoms, 32 k-points, further k-points of its own for the field's response): 27 s on 4 vCPUs (AMD EPYC 9R45).", "phono3py and FourPhonon, phonon Boltzmann transport with three-phonon scattering and randomly sampled four-phonon processes, after a fit of force constants to given forces (22 atoms, 375 three-phonon q-points): 5.0 min on 16 vCPUs (Intel Xeon).", "Together these used 6.9 vCPU-hours."]}}